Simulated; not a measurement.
{"formula": "LaAmO4", "space_group": "R-3m", "property": "electric field gradients and quadrupole couplings", "method": {"name": "r²SCAN", "program": "dft", "known_error": "In our tests on 74 crystals, none a known magnet or with a U, 83 quadrupole couplings lay typically 10% from the measured ones, but small ones can be far off, and in four salts with nearly degenerate d orbitals Fe's Mössbauer splittings were mostly 1.6 to 3 times too large."}, "notes": ["The gradients are for atoms at rest. Vzz is the tensor's principal value of largest size. A coupling is the size of eQVzz/h, for the isotope's tabulated quadrupole moment Q (Stone, IAEA, INDC(NDS)-0833, 2021). A site's number counts its element's sites in the structure's order.", "Spin–orbit coupling is left out, which can move the gradients at and beside Am. In our tests it moved some heavy elements' by next to nothing, and Bi's in Bi₂Se₃ by over half.", "The gradients are those of the magnetic state, whose order, uneven filling of the orbitals or slight distortion can give a site a gradient or an asymmetry that the structure's symmetry forbids. Where it makes a site's atoms differ, the largest is given. An NQR line leaves out the hyperfine field of that order, which would split it.", "The remaining notes are on the crystal's structure and ground state.", "Nearly all the compounds of Am from which the hull is built are copies of like elements' compounds, so a missing competing phase is likelier than usual.", "A partly filled 5f shell has several states in r²SCAN, and a calculation can end in one that is up to 0.1 eV per atom above the lowest, with another gap and another ranking of the magnetic orders. In our tests against measurement, r²SCAN bound trivalent americium too weakly, by about 0.8 eV for each Am atom, and tetravalent by 0.4. So it can make americium divalent where it really isn't.", "r²SCAN can give a metal moments that are too large, or that the real one lacks, and can choose the wrong order."], "caution": "Some of these results are doubtful; see the notes after them.", "values": {"sites": {"La": {"Vzz_1e21_V_per_m2": -0.16, "asymmetry": 0.0, "Vzz_axis": "along c (towards a neighbouring O)", "isotope": "139La", "quadrupole_coupling_size_MHz": 0.802, "highest_NQR_line_MHz": 0.172}, "Am": {"Vzz_1e21_V_per_m2": null}, "O1": {"Vzz_1e21_V_per_m2": -3.29, "asymmetry": 0.0, "isotope": "17O", "quadrupole_coupling_size_MHz": 2.04, "highest_NQR_line_MHz": 0.612}, "O2": {"Vzz_1e21_V_per_m2": 3.72, "asymmetry": 0.0, "isotope": "17O", "quadrupole_coupling_size_MHz": 2.3, "highest_NQR_line_MHz": 0.691}}}, "structure": {"cell": {"a": 3.919, "c": 18.818}, "sites": [["La", "3a", 0, 0, 0], ["Am", "3b", 0, 0, 0.5], ["O", "6c", 0, 0, 0.1362], ["O", "6c", 0, 0, 0.3861]], "relaxed_in": "r²SCAN", "starting_structure": "a guess, made by putting other elements into another crystal's structure, with its cell estimated from like compounds, by learned potentials and a fit to DFT's volumes"}, "ground_state": {"method": "r²SCAN", "program": "dft", "energy_above_hull_meV_per_atom": 0, "magnetic_order": "ferromagnetic"}, "notes_on_the_results": {"notes": ["In 10²¹ V/m², Vzz comes out as −14.6 (asymmetry 0.00) at Am. That isn't given as a value, since the f shell may be partly filled, and this calculation can't be relied on for which of its orbitals are filled.", "At O1 and O2, a coarser mesh of k-points may change the gradient by up to a quarter, or by 0.04 × 10²¹ V/m² where it is small.", "The remaining notes are on the crystal's structure and ground state.", "The ground state's moments on americium are the spins alone, without the orbital moments that spin–orbit coupling brings. The real moments on americium, and their order, may be quite different, or they may vanish.", "r²SCAN puts the filled 5f levels of americium too high and the empty ones too low, which can close a gap, and then makes its magnetic order unreliable. Such salts are usually insulators, so the real crystal may well have a gap."]}, "run_times": {"this_property": ["r²SCAN single point with electric field gradients, 2 runs (6 atoms, spin-polarised): 9 s (2,560 k-points) and 65 s (5,324 k-points) on 16 vCPUs."]}}